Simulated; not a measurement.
{"formula": "LaGaO3", "space_group": "Pnma", "property": "relaxed structure and ground state", "method": {"name": "PBE", "program": "VASP 6.6.1", "in_general": "The crystal is relaxed with density functional theory in VASP, a plane-wave PAW code, using PBE, a GGA functional, with spin. DFT starts from a learned potential's guess (PET-MAD or PET-OMat) where that lies near the starting structure, and from the starting structure too where the guess goes far. A few collinear magnetic orders are tried wherever a moment survives, and the relaxation keeps the starting symmetry unless such an order lowers it. All this is at 0 K, for perfectly ordered crystals, without zero-point energy, spin–orbit coupling, a Hubbard U or long-range dispersion forces. VASP gives the energies, forces and stresses, and our own optimiser moves the atoms and the cell, with the stress corrected for the finite cutoff."}, "structure": {"cell": {"a": 5.59, "b": 7.884, "c": 5.561}, "sites": [["La", "4c", 0.0334, 0.25, 0.4921], ["Ga", "4a", 0, 0, 0], ["O", "4c", -0.0156, 0.25, 0.9229], ["O", "8d", 0.2154, 0.5415, 0.7163]], "relaxed_in": "PBE", "starting_structure": "a measured one from the Crystallography Open Database", "before_relaxation": {"space_group": "Pnma", "cell": {"a": 5.49, "b": 7.771, "c": 5.523}, "sites": [["La", "4c", 0.0175, 0.25, 0.4964], ["Ga", "4a", 0, 0, 0], ["O", "4c", 0.005, 0.25, 0.9335], ["O", "8d", 0.219, 0.5371, 0.72]]}}, "values": {"volume_Å3_per_atom": 12.25, "density_g_per_cm3": 6.96, "formation_energy_eV_per_atom": -2.646, "band_gap_eV": 3.31, "least_direct_gap_eV": 3.42, "magnetic_order": "none"}, "measured": ["Measured at an unlisted temperature: a = 5.490 Å, b = 7.771 Å and c = 5.523 Å (Vasylechko et al., Materials Research Bulletin 35, 333, 2000; COD 1526869). The relaxed volume is 4.0% larger. In the measured cell, the relaxed fractional coordinates put every atom within 0.13 Å of its measured place."], "notes_on_the_results": {"notes": ["Relaxed LaGaO₃: space group Pnma, 20 atoms in the primitive cell, 12.25 Å³ per atom, 6.96 g/cm³", "Neighbours: La has 10 O at 2.41 to 3.18 Å [2 more O at 3.33 Å]. Ga has 6 O (2 at 2.01 and 4 at 2.02 Å) [GaO₆ octahedron]. O1 has 2 Ga at 2.02 Å (155° apart) and 4 La (2 at 2.41 to 2.56 and 2 at 3.11 to 3.18 Å). O2 has 2 Ga at 2.01 and 2.02 Å (156° apart) and 3 La (1 at 2.45, 1 at 2.65 and 1 at 2.81 Å). The shortest La–Ga distance is 3.27 Å, La–La 3.88 Å and Ga–Ga 3.94 Å.", "Formation energy: −2.646 eV per atom, from double hcp La (space group P6_3/mmc), α-Ga (space group Cmce) and O₂ molecules.", "Magnetism: no moments survive from a start with parallel spins.", "Band gap (PBE): 3.31 eV, indirect, from the zone-boundary point k = (0.5, 0, 0.5) to Γ. The least direct gap is 3.42 eV, at Γ. Here k is in the reciprocal axes of the conventional cell."]}, "run_times": {"this_calculation": ["VASP, PBE single point, 2 runs (20 atoms): 51 s (24 k-points, spin-polarised, light settings) and 2.0 min (90 k-points) on 32 vCPUs.", "The learned potential PET-OMat, finite-difference Hessian to precondition DFT's relaxation (20 atoms): 13 s on 4 vCPUs (Intel Xeon).", "VASP, PBE relaxation (20 atoms, 24 k-points, 6 steps): 3.8 min on 32 vCPUs (Intel Xeon).", "VASP, PBE single point with band energies (20 atoms, 36 k-points, bands at 90 k-points): 3.4 min on 32 vCPUs (Intel Xeon).", "Together these used 5.4 vCPU-hours."]}}